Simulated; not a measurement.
{"formula": "CuMn(SeO4)2", "space_group": "C2/m", "property": "orbital make-up of the electronic states", "method": {"name": "r²SCAN+U (U = 3 eV on Cu and 1.7 eV on Mn), with Löwdin's projections of the states", "program": "our DFT code", "known_error": "In our tests on eleven compounds of Cr to Ni, VASP's U, which acts on other orbitals than our DFT code's, gave the d states 1 to 9 points more of the valence edge, in one made the lowest empty state another band's, and moved the d states' centre up by up to 0.4 eV and the anion's p down by up to 0.6 in the five where those were compared, while another choice of orbitals often changes a share by 10 to 60% of itself."}, "notes": ["Our DFT code projects the states on free atoms' orbitals, made orthogonal by Löwdin's method, and our own script averages over energy, so counts and shares are approximate.", "A shell's centre is the mean energy of the middle 80% of its filled states, over all its element's atoms, and its marks are the means around their 10% and 90% points. Its count includes its share of the bonds, so a formally empty shell has one too.", "What a shell has below the lowest energy that is counted, as in the 2s bands of N, O and F, is left out, so its count can be short.", "Energies are from the valence-band top, and states are counted down to −12 eV. A shell may have gaps between its marks, so its centre is a mean and needn't be a level. Weight in a distant band can pull a mark far out, and the centre too.", "The U lowers the filled states of the shell that it acts on and raises the empty ones, so these figures depend on its size.", "The shares of the highest filled and the lowest empty state are means over any states that are degenerate with them. Those within 0.3 eV can differ, since a flatter band nearby can outweigh that state.", "The rest of the states lies in shells that aren't named, such as most elements' outer s, or in no orbital, as between the atoms. Most metals' empty p shells aren't projected on, so their neighbours' counts and shares take in part of that weight.", "These states are calculated without spin–orbit coupling, which would split Se 4p.", "The remaining notes are on the crystal's structure and ground state.", "In our tests on ten oxides and oxychlorides of divalent Cu, the gap in r²SCAN with a U missed measured ones by 0.4 eV on average, and was from 1.0 too narrow to 0.4 too wide.", "r²SCAN+U can choose the wrong magnetic order, or give one to a crystal that really has none.", "Where Cu is beyond divalent, the gap and the moments can be false: r²SCAN with a U gave both to LaCuO₃, whose films are paramagnetic metals (Wang et al., arXiv:2504.07369, 2025).", "With a U, an order of the d orbitals can distort a crystal far more than it really does."], "caution": "The crystal's structure or ground state is in some doubt; see the notes after the results.", "structure": {"cell": {"a": 10.128, "b": 5.434, "c": 6.757, "beta": 127.21}, "sites": [["Cu", "2a", 0, 0, 0], ["Mn", "2c", 0, 0, 0.5], ["Se", "4i", 0.3936, 0, 0.6654], ["O", "4i", 0.2619, 0, 0.7286], ["O", "4i", 0.3145, 0, 0.3743], ["O", "8j", 0.01, 0.242, 0.7887]], "relaxed_in": "r²SCAN+U (U = 3 eV on Cu and 1.7 eV on Mn)", "starting_structure": "a calculated one from the Alexandria database"}, "values": {"filled_shells": {"Cu 3d": {"electrons_per_atom": 9.2, "centre_eV": -4.01, "lower_mark_eV": -6.1, "upper_mark_eV": -2.3}, "Mn 3d": {"electrons_per_atom": 5.1, "centre_eV": -2.32, "lower_mark_eV": -4.5, "upper_mark_eV": -0.6}, "Se 4p": {"electrons_per_atom": 1.4, "centre_eV": -6.57, "lower_mark_eV": -7.6, "upper_mark_eV": -3.9}, "O 2p": {"electrons_per_atom": 4.9, "centre_eV": -3.52, "lower_mark_eV": -7.3, "upper_mark_eV": -1.3}}, "shares_within_0.3_eV_of_the_valence_band_top_percent": {"Mn 3d": 50, "O 2p": 44, "Se 4p": 1, "Cu 3d": 1, "the rest": 4}, "shares_within_0.3_eV_of_the_conduction_band_bottom_percent": {"Cu 3d": 67, "O 2p": 25, "Se 4p": 1, "Mn 3d": 1, "the rest": 5}, "shares_of_the_highest_filled_state_percent": {"Mn 3d": 50, "O 2p": 45, "Cu 3d": 1, "Se 4p": 1, "the rest": 4}, "shares_of_the_lowest_empty_state_percent": {"Cu 3d": 68, "O 2p": 24, "Se 4p": 1, "the rest": 6}}, "ground_state": {"method": "r²SCAN+U", "program": "our DFT code", "energy_above_hull_meV_per_atom": 102, "magnetic_order": "antiferromagnetic"}, "notes_on_the_results": {"notes": ["The remaining notes are on the crystal's structure and ground state.", "The crystal's relaxation began in space group P-3m1 with 12 atoms in the primitive cell, and didn't keep that symmetry.", "The electrons with a U may settle in several states, and this is the lowest that a search found in this cell."]}, "run_times": {"this_property": ["Our DFT code, r²SCAN+U single point with density of states (24 atoms, 75 k-points, 726-point k-mesh for the density of states, spin-polarised): 2.9 min on 16 vCPUs (AMD EPYC)."]}}